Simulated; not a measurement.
{"formula": "Ca2SiO4", "space_group": "Pnma", "property": "infrared spectrum", "method": {"name": "r²SCAN, from the harmonic vibrations at Γ and the Born charges", "program": "dft", "known_error": "In our tests of r²SCAN on 200 measured infrared and Raman lines of 41 crystals, half of the frequencies were within 1.6% and nine in ten within 7%, soft ones worst, but no intensity was compared with a measurement."}, "notes": ["By symmetry, the optical modes are 11Ag + 7B1g + 11B2g + 7B3g, seen in Raman spectra alone; 13B1u + 9B2u + 13B3u, seen in infrared spectra alone; and 10Au, seen in neither.", "The lines are at their harmonic, transverse frequencies. Stability away from Γ wasn't calculated. Only some are described one by one, mostly the strongest. Intensities are areas, averaged over directions and for a mole of the formula as it's written. A relative one has the largest as 100, and is null where symmetry forbids the line. Brackets give the direction of the field that is absorbed. Only the main shares of the kinetic energy are given. A line with no motion named may still stretch bonds.", "The remaining notes are on the crystal's structure and ground state.", "The gap in r²SCAN is typically 20 to 30% too narrow, by our tests."], "caution": "Some of these results are doubtful; see the notes after them.", "values": {"infrared_active_lines": 35, "strongest_line_cm-1": 852, "its_intensity_km_per_mol": 721, "total_intensity_km_per_mol": 4372, "highest_polar_longitudinal_frequency_cm-1": 1014, "lines": [{"frequency_cm-1": 77, "symmetry": "Au", "relative_intensity": null, "raman_active": false, "kinetic_energy": "Ca 71%, O 23%"}, {"frequency_cm-1": 289, "symmetry": "B1u (∥ c)", "relative_intensity": 42, "raman_active": false, "kinetic_energy": "O 49%, Ca 47%"}, {"frequency_cm-1": 318, "symmetry": "B1u (∥ c)", "relative_intensity": 27, "raman_active": false, "kinetic_energy": "O 57%, Ca 35%"}, {"frequency_cm-1": 320, "symmetry": "B2u (∥ b)", "relative_intensity": 48, "raman_active": false, "kinetic_energy": "Ca 56%, O 37%"}, {"frequency_cm-1": 484, "symmetry": "B2u (∥ b)", "relative_intensity": 31, "raman_active": false, "kinetic_energy": "O 76%, Si 23%", "motion": "bends SiO₄ groups"}, {"frequency_cm-1": 845, "symmetry": "B3u (∥ a)", "relative_intensity": 81, "raman_active": false, "kinetic_energy": "O 59%, Si 40%", "motion": "stretches Si–O antisymmetrically"}, {"frequency_cm-1": 852, "symmetry": "B2u (∥ b)", "relative_intensity": 100, "raman_active": false, "kinetic_energy": "O 56%, Si 44%", "motion": "stretches Si–O antisymmetrically"}, {"frequency_cm-1": 914, "symmetry": "B1u (∥ c)", "relative_intensity": 54, "raman_active": false, "kinetic_energy": "O 54%, Si 45%", "motion": "stretches Si–O antisymmetrically"}, {"frequency_cm-1": 932, "symmetry": "B1u (∥ c)", "relative_intensity": 55, "raman_active": false, "kinetic_energy": "O 54%, Si 45%", "motion": "stretches Si–O antisymmetrically"}, {"frequency_cm-1": 935, "symmetry": "B2g", "relative_intensity": null, "raman_active": true, "kinetic_energy": "O 55%, Si 45%", "motion": "stretches Si–O antisymmetrically"}], "all_absorbing_lines_cm-1": [115, 139, 148, 185, 200, 201, 206, 208, 213, 257, 258, 265, 289, 302, 304, 318, 320, 323, 366, 386, 415, 431, 450, 484, 507, 508, 545, 551, 813, 814, 845, 852, 914, 930, 932], "their_relative_intensities": [1, 0, 1, 0, 0, 1, 15, 2, 26, 9, 1, 5, 42, 0, 22, 27, 48, 20, 1, 9, 0, 4, 1, 31, 1, 19, 21, 0, 0, 7, 81, 100, 54, 3, 55]}, "structure": {"cell": {"a": 11.208, "b": 6.747, "c": 5.075}, "sites": [["Ca", "4a", 0, 0, 0], ["Ca", "4c", 0.2193, 0.25, 0.4904], ["Si", "4c", 0.4036, 0.25, 0.9272], ["O", "4c", 0.0391, 0.25, 0.7027], ["O", "4c", 0.4073, 0.25, 0.2475], ["O", "8d", 0.1623, 0.5555, 0.297]], "relaxed_in": "r²SCAN", "starting_structure": "a measured one from the Crystallography Open Database"}, "ground_state": {"method": "r²SCAN", "program": "dft", "energy_above_hull_meV_per_atom": 0, "magnetic_order": "none"}, "notes_on_the_results": {"notes": ["The second strongest line, at 845 cm⁻¹, is 81% as strong as the strongest, so a small error could make them change places.", "The Born charges, as means over directions and each element's atoms, are 2.34 for Ca, 2.86 for Si and −1.89 for O."]}, "run_times": {"this_property": ["r²SCAN DFPT Γ-point phonons, permittivity and Born charges with their ground state (28 atoms, 24 k-points): 11 min on 16 vCPUs (AMD EPYC)."]}}